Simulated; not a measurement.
{"formula": "CaPdP", "space_group": "Pmc2_1", "property": "plasma frequency and Fermi velocity", "method": {"name": "r²SCAN", "program": "The DFT code and BoltzTraP2 26.3.1", "known_error": "In our tests on 28 metals, its plasma frequencies missed the measured ones by 13% in the median and were mostly too high, most of all in the magnets Fe and FeSn, at 1.7 and 2.6 times the measured."}, "notes": ["BoltzTraP2 interpolated the bands from 400 irreducible k-points. The sums over the Fermi surface are at 300 K, without spin–orbit coupling. The plasma frequency is Drude's, unscreened. All electrons are taken to have one mean free path λ, which isn't calculated. Correlations that make electrons heavier are left out."], "caution": "Some of these results are doubtful; see the notes after them.", "structure": {"cell": {"a": 4.286, "b": 8.37, "c": 6.625}, "sites": [["Ca", "2a", 0, 0.0851, 0], ["Ca", "2a", 0, 0.3749, 0.4336], ["Pd", "2b", 0.5, 0.1571, 0.6834], ["Pd", "2b", 0.5, 0.3357, 0.0637], ["P", "2b", 0.5, 0.1198, 0.3148], ["P", "2b", 0.5, 0.4259, 0.7386]], "relaxed_in": "r²SCAN", "starting_structure": "a calculated one from the Open Quantum Materials Database"}, "values": {"plasma_frequency_eV": 0.35, "rms_fermi_velocity_1e5_m_per_s": 1.79, "resistivity_times_mean_free_path_1e-16_ohm_m2": 799, "lowest_plasma_frequency_eV": 0.27, "highest_plasma_frequency_eV": 0.46, "resistivity_times_mean_free_path_along_best_axis_1e-16_ohm_m2": 511, "resistivity_times_mean_free_path_along_worst_axis_1e-16_ohm_m2": null}, "ground_state": {"method": "r²SCAN", "program": "dft", "energy_above_hull_meV_per_atom": 0, "magnetic_order": "none"}, "notes_on_the_results": {"notes": ["The plasma frequency is 0.46 eV along c, 0.28 along b and 0.27 along a, with a root mean square of 0.35. On their own k-mesh, these sums have 0.028 states per eV and atom at the Fermi level.", "The resistivity times λ is 511 × 10⁻¹⁶ Ω m² along c, 1100 along a and 1100 along b, with a harmonic mean of 799. A product of over 999 isn't given as a value, since it is only rough, and the k-mesh's noise can make it far too low.", "In this method it has few carriers, whose number rests on a slight overlap of the bands, so these figures are only rough.", "The remaining notes are on the crystal's structure and ground state.", "The ground state's bands, in r²SCAN, touch or overlap only slightly, and that functional can close a real gap."]}, "run_times": {"this_property": ["r²SCAN single point with band energies, 5 runs (12 atoms, 200 k-points): from 14 s (bands at 69 k-points) to 27 s (bands at 320 k-points) on 16 vCPUs (AMD EPYC), summing to 1.8 min.", "BoltzTraP2, band interpolation and Boltzmann transport, 3 runs (12 atoms): from 2 s (3 bands, 69 irreducible k-points) to 2 s (4 bands, 400 irreducible k-points) on 4 vCPUs (AMD EPYC), summing to 6 s.", "Together these used 29 vCPU-minutes."]}}